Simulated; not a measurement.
{"material": "amorphous Sr₀.₇Ga₀.₃O₁.₁₅ on Ge", "family": "amorphous insulators on silicon, germanium and other cubic channels", "design": {"channel": "Ge", "host": "Sr", "guest": "Ga", "share": 0.3, "nitrogen": 0}, "what": "one periodic stack of amorphous Sr₀.₇Ga₀.₃O₁.₁₅ and Ge(001), with two interfaces", "formula": "Ga18Sr42Ge88O85", "method": "A stack is periodic, with two abrupt interfaces on Ge(001), and has no native oxide, interlayer, hydrogen or fixed charge. The insulator has just enough extra anions to take the electrons of the faces' cut bonds. The insulator was melted and quenched between the faces by the learned potential PET-MAD, with every mass set to 25 u, under restraints that keep the channel whole, its back bonds free of anions, the anions apart and the film unpolarised. Then r²SCAN relaxed it for up to about eight steps at one k-point, with the channel's inner planes held, and lined up the two sides by the potentials at their atoms. The insulator's edges are medians over 6 cells of the glass alone, which PET-MAD quenched and r²SCAN relaxed. They are from PBE0 with 1/ε∞ of exact exchange, in one snapshot of PET-MAD's zero-point and 300 K vibrations. The channel's edges are HSE06's at r²SCAN's lattice, with the valence edge raised as spin–orbit coupling raises r²SCAN's. The code is our DFT code, but for the channel's lattice and spin–orbit shift and the glass's ε∞, which are VASP's.", "check_against_measurements": {"summary": "This method failed its check, against internal photoemission from one group on 12 channels and photoemission from seven groups on silicon. Between channels, a change in the insulator's conduction edge over the channel's valence edge was 0.68 eV off (root mean square), where 0.5 was allowed and predicting no change gives 0.70. A change of insulator was 0.69 eV off for electrons, against 0.64, and 0.87 for holes, against 0.92. Without silica, both were about twice as far off as predicting no change. Against internal photoemission, the conduction edges of insulators other than silica lay 0.5 eV too low on silicon, on average, and 0.5 eV too high on germanium. Barriers for holes were 0.7 eV too high on average, and Al₂O₃'s and HfO₂'s on silicon 0.9 to 2.3 eV too high. Nine of the alloy channels weren't compared, SiGe among them. The channel's gap, which the barrier for electrons subtracts, is unchecked, as are the density, the permittivity and the bonds.", "properties": {}}, "caveats": ["The potential feels no long-range field, and it sets where the ions near the interface end up, and so the interface's dipole. Melting eight pairs again in r²SCAN moved their mean barriers by up to 0.7 eV, and the standard errors leave that out.", "A stack has a gap if r²SCAN gives it over 0.3 eV at its one k-point. The others are averaged in, and the mean is unsound if they are the majority.", "By our own rule, a cell is partly crystallised if its cations' strongest Bragg peak is over half a perfect crystal's. Glassy ones have 0.15 to 0.4 of it, and some lie between.", "The hybrid's gaps of these glasses can miss those of real films by about 2 eV either way. Silica's is 9.9 eV against a measured 8.9 (Afanas'ev and Stesmans, 2000)."], "this_stack": {"electron_barrier_ev": 2.529, "hole_barrier_ev": 1.849, "r2scan_gap_at_one_k_point_ev": 0.978}, "mean_of_all_stacks": {"electron_barrier_ev": 1.723, "hole_barrier_ev": 2.655, "percent_with_a_gap": 100.0}, "partly_crystallised": false, "strongest_bragg_peak_of_the_cations": 0.195, "mean_atom_of_the_channel_faces": {"bonds_to_insulator_anions": 2.0, "bonds_to_insulator_cations": 0.0, "bonds_along_the_face": 0.0, "share_with_under_four_bonds": 0.0}, "largest_force_left_ev_angstrom": 0.06, "quench_ps": 13.8, "structure_from_learned_potential": {"lattice_angstrom": [[11.361, 0.0, 0.0], [0.0, 11.361, 0.0], [0.0, 0.0, 35.183]], "sites_fractional": [["Ge", 0.9836, 0.9946, 0.4053], ["Ge", 0.2845, 0.2634, 0.4061], ["Ge", 0.0193, 0.5167, 0.4034], ["Ge", 0.2345, 0.7276, 0.4055], ["Ge", 0.5173, 0.0116, 0.4067], ["Ge", 0.7262, 0.2358, 0.4034], ["Ge", 0.4901, 0.4964, 0.398], ["Ge", 0.7721, 0.7812, 0.4082], ["Ge", 0.13, 0.3698, 0.3667], ["Ge", 0.3792, 0.1194, 0.3639], ["Ge", 0.1231, 0.8748, 0.3666], ["Ge", 0.3705, 0.6311, 0.3615], ["Ge", 0.6253, 0.375, 0.3607], ["Ge", 0.8698, 0.1251, 0.3643], ["Ge", 0.631, 0.8796, 0.3653], ["Ge", 0.8753, 0.6318, 0.3662], ["Ge", 0.0003, 0.2502, 0.3252], ["Ge", 0.2483, 0.9974, 0.3248], ["Ge", 0.0005, 0.7519, 0.3242], ["Ge", 0.2487, 0.4972, 0.3234], ["Ge", 0.4991, 0.2479, 0.3224], ["Ge", 0.7498, 0.001, 0.3228], ["Ge", 0.5036, 0.7548, 0.3243], ["Ge", 0.754, 0.5037, 0.3241], ["Ge", 0.125, 0.125, 0.2825], ["Ge", 0.375, 0.375, 0.2825], ["Ge", 0.125, 0.625, 0.2825], ["Ge", 0.375, 0.875, 0.2825], ["Ge", 0.625, 0.125, 0.2825], ["Ge", 0.875, 0.375, 0.2825], ["Ge", 0.625, 0.625, 0.2825], ["Ge", 0.875, 0.875, 0.2825], ["Ge", 0.0, 0.0, 0.2422], ["Ge", 0.25, 0.25, 0.2422], ["Ge", 0.0, 0.5, 0.2422], ["Ge", 0.25, 0.75, 0.2422], ["Ge", 0.5, 0.0, 0.2422], ["Ge", 0.75, 0.25, 0.2422], ["Ge", 0.5, 0.5, 0.2422], ["Ge", 0.75, 0.75, 0.2422], ["Ge", 0.125, 0.375, 0.2018], ["Ge", 0.375, 0.125, 0.2018], ["Ge", 0.125, 0.875, 0.2018], ["Ge", 0.375, 0.625, 0.2018], ["Ge", 0.625, 0.375, 0.2018], ["Ge", 0.875, 0.125, 0.2018], ["Ge", 0.625, 0.875, 0.2018], ["Ge", 0.875, 0.625, 0.2018], ["Ge", 0.0, 0.25, 0.1615], ["Ge", 0.25, 0.0, 0.1615], ["Ge", 0.0, 0.75, 0.1615], ["Ge", 0.25, 0.5, 0.1615], ["Ge", 0.5, 0.25, 0.1615], ["Ge", 0.75, 0.0, 0.1615], ["Ge", 0.5, 0.75, 0.1615], ["Ge", 0.75, 0.5, 0.1615], ["Ge", 0.125, 0.125, 0.1211], ["Ge", 0.375, 0.375, 0.1211], ["Ge", 0.125, 0.625, 0.1211], ["Ge", 0.375, 0.875, 0.1211], ["Ge", 0.625, 0.125, 0.1211], ["Ge", 0.875, 0.375, 0.1211], ["Ge", 0.625, 0.625, 0.1211], ["Ge", 0.875, 0.875, 0.1211], ["Ge", 0.0004, 0.0011, 0.0804], ["Ge", 0.2531, 0.2481, 0.0812], ["Ge", 0.0049, 0.4964, 0.0785], ["Ge", 0.2544, 0.7462, 0.0792], ["Ge", 0.5023, 0.9985, 0.0791], ["Ge", 0.7534, 0.2477, 0.0788], ["Ge", 0.5018, 0.4985, 0.0807], ["Ge", 0.7537, 0.7475, 0.0795], ["Ge", 0.1386, 0.3722, 0.0388], ["Ge", 0.3768, 0.1278, 0.04], ["Ge", 0.13, 0.8778, 0.0414], ["Ge", 0.3797, 0.6189, 0.0384], ["Ge", 0.6256, 0.3748, 0.0401], ["Ge", 0.8843, 0.128, 0.0374], ["Ge", 0.6288, 0.8733, 0.0386], ["Ge", 0.8815, 0.6233, 0.0381], ["Ge", 0.035, 0.2334, 0.9971], ["Ge", 0.2384, 0.015, 0.0005], ["Ge", 0.9958, 0.7707, 0.0002], ["Ge", 0.2774, 0.4779, 0.9958], ["Ge", 0.4852, 0.2679, 0.9994], ["Ge", 0.7735, 0.9829, 0.999], ["Ge", 0.5205, 0.7279, 0.9986], ["Ge", 0.7358, 0.5117, 0.9997], ["O", 0.9164, 0.6334, 0.8151], ["O", 0.5489, 0.1707, 0.7337], ["O", 0.2176, 0.546, 0.6342], ["O", 0.2925, 0.9229, 0.694], ["O", 0.6601, 0.4821, 0.5277], ["Sr", 0.2522, 0.7373, 0.925], ["Sr", 0.6006, 0.0073, 0.7767], ["O", 0.6334, 0.6242, 0.9837], ["O", 0.9911, 0.3015, 0.9555], ["O", 0.7587, 0.3043, 0.4468], ["O", 0.78, 0.4602, 0.9556], ["Sr", 0.9652, 0.2633, 0.4738], ["Sr", 0.1515, 0.2228, 0.6492], ["O", 0.7378, 0.1722, 0.6169], ["O", 0.9021, 0.4752, 0.7536], ["Sr", 0.0176, 0.6434, 0.602], ["O", 0.7377, 0.6771, 0.7019], ["Sr", 0.2704, 0.4983, 0.7441], ["Sr", 0.1243, 0.7983, 0.8222], ["Sr", 0.7614, 0.5243, 0.4668], ["O", 0.7321, 0.0306, 0.8397], ["O", 0.9585, 0.1681, 0.8126], ["O", 0.9643, 0.4692, 0.4473], ["O", 0.535, 0.1867, 0.8131], ["O", 0.8015, 0.5585, 0.6002], ["Sr", 0.7876, 0.24, 0.9325], ["Sr", 0.0388, 0.2967, 0.8605], ["Ga", 0.4948, 0.639, 0.8366], ["Sr", 0.0306, 0.0676, 0.5509], ["Sr", 0.3218, 0.1521, 0.8156], ["O", 0.9917, 0.3732, 0.6404], ["O", 0.5477, 0.5302, 0.443], ["Sr", 0.1867, 0.0769, 0.908], ["Ga", 0.2785, 0.2516, 0.5045], ["O", 0.8274, 0.7048, 0.8896], ["O", 0.4879, 0.0453, 0.8782], ["Sr", 0.7651, 0.4473, 0.8118], ["O", 0.1061, 0.6395, 0.8751], ["O", 0.6665, 0.3377, 0.6734], ["Sr", 0.5676, 0.6092, 0.7426], ["Sr", 0.4944, 0.9814, 0.6764], ["Ga", 0.5104, 0.2868, 0.7718], ["O", 0.3861, 0.3744, 0.9769], ["O", 0.3658, 0.3412, 0.7828], ["O", 0.2567, 0.2521, 0.8733], ["O", 0.8815, 0.873, 0.9863], ["O", 0.1563, 0.8195, 0.6097], ["O", 0.1037, 0.8602, 0.5105], ["Sr", 0.973, 0.7349, 0.7248], ["O", 0.8309, 0.0102, 0.5264], ["Sr", 0.8428, 0.3435, 0.5936], ["O", 0.1248, 0.5174, 0.5561], ["Sr", 0.7352, 0.9815, 0.586], ["Ga", 0.5202, 0.7977, 0.5695], ["Sr", 0.0904, 0.5874, 0.495], ["O", 0.0805, 0.1176, 0.7109], ["O", 0.953, 0.1058, 0.8947], ["Ga", 0.4197, 0.9078, 0.8537], ["O", 0.2244, 0.2857, 0.5812], ["O", 0.4809, 0.9514, 0.4508], ["Ga", 0.7045, 0.8334, 0.716], ["O", 0.7119, 0.9285, 0.6734], ["Sr", 0.8949, 0.8325, 0.5003], ["Sr", 0.2607, 0.8605, 0.5541], ["Sr", 0.9968, 0.5142, 0.9414], ["O", 0.1264, 0.6213, 0.4219], ["O", 0.4665, 0.5294, 0.8764], ["Sr", 0.3292, 0.4818, 0.5814], ["Sr", 0.5151, 0.9893, 0.943], ["Ga", 0.6795, 0.2629, 0.7201], ["O", 0.635, 0.3832, 0.7568], ["Sr", 0.6391, 0.0341, 0.4978], ["O", 0.5376, 0.3544, 0.5956], ["O", 0.1335, 0.1185, 0.9793], ["O", 0.4092, 0.7125, 0.5417], ["Ga", 0.8969, 0.0619, 0.8473], ["Sr", 0.2336, 0.9793, 0.4657], ["Sr", 0.2673, 0.4885, 0.8411], ["Sr", 0.7185, 0.7353, 0.6344], ["O", 0.5256, 0.7838, 0.8628], ["O", 0.3678, 0.6411, 0.8048], ["Ga", 0.1091, 0.357, 0.5523], ["Sr", 0.833, 0.4835, 0.6869], ["O", 0.8222, 0.1935, 0.7269], ["Sr", 0.4539, 0.3248, 0.9032], ["Ga", 0.6017, 0.2493, 0.6336], ["Sr", 0.0183, 0.2913, 0.7478], ["Ga", 0.1004, 0.4811, 0.6636], ["O", 0.3883, 0.3814, 0.4127], ["O", 0.6008, 0.2163, 0.5237], ["O", 0.3089, 0.201, 0.452], ["O", 0.7342, 0.0187, 0.9522], ["Sr", 0.9428, 0.0225, 0.7632], ["Sr", 0.4931, 0.725, 0.4767], ["Ga", 0.7526, 0.604, 0.5529], ["Sr", 0.3136, 0.7278, 0.6558], ["O", 0.6365, 0.6138, 0.8122], ["Sr", 0.3382, 0.8072, 0.7546], ["O", 0.999, 0.6064, 0.672], ["Sr", 0.9055, 0.8859, 0.9149], ["O", 0.3842, 0.6394, 0.7133], ["O", 0.6743, 0.7488, 0.5562], ["Ga", 0.5699, 0.3585, 0.5453], ["O", 0.1521, 0.3477, 0.4982], ["O", 0.5521, 0.8445, 0.7347], ["O", 0.8765, 0.6218, 0.5182], ["O", 0.1002, 0.4127, 0.8042], ["O", 0.7159, 0.7393, 0.4524], ["O", 0.6531, 0.2627, 0.882], ["O", 0.5027, 0.7982, 0.6217], ["O", 0.4059, 0.3491, 0.5216], ["Sr", 0.4208, 0.1516, 0.5713], ["Ga", 0.1463, 0.9684, 0.71], ["Sr", 0.5245, 0.3098, 0.4645], ["O", 0.2147, 0.5373, 0.9555], ["O", 0.2672, 0.8968, 0.8735], ["O", 0.8836, 0.8853, 0.4259], ["O", 0.1229, 0.6457, 0.7671], ["O", 0.9142, 0.4562, 0.8773], ["O", 0.0446, 0.0754, 0.4426], ["O", 0.4075, 0.9524, 0.8038], ["O", 0.2988, 0.7685, 0.448], ["O", 0.2581, 0.099, 0.523], ["Ga", 0.031, 0.9027, 0.6294], ["O", 0.6145, 0.1328, 0.4234], ["Ga", 0.6135, 0.1322, 0.8561], ["O", 0.7973, 0.8724, 0.7575], ["Sr", 0.8687, 0.0818, 0.669], ["O", 0.9502, 0.9093, 0.8407], ["Ga", 0.9454, 0.6124, 0.8665], ["O", 0.5403, 0.2038, 0.9582], ["O", 0.4805, 0.7698, 0.9524], ["Sr", 0.7657, 0.7907, 0.8244], ["O", 0.2958, 0.961, 0.9578], ["O", 0.8936, 0.8414, 0.6083], ["O", 0.0463, 0.7431, 0.9541], ["O", 0.0194, 0.8976, 0.6825], ["Ga", 0.0166, 0.5392, 0.785], ["O", 0.1221, 0.9046, 0.7589], ["O", 0.971, 0.2757, 0.5439], ["O", 0.4789, 0.1469, 0.6364], ["O", 0.5202, 0.954, 0.5516], ["O", 0.0298, 0.0644, 0.6187], ["Sr", 0.6292, 0.6384, 0.9119], ["O", 0.1522, 0.3841, 0.7017]]}, "structure_after_r2scan": {"lattice_angstrom": [[11.361, 0.0, 0.0], [0.0, 11.361, 0.0], [0.0, 0.0, 35.183]], "sites_fractional": [["Ge", 0.9806, 0.9941, 0.4041], ["Ge", 0.2821, 0.2663, 0.405], ["Ge", 0.0161, 0.5164, 0.4027], ["Ge", 0.2289, 0.7268, 0.4045], ["Ge", 0.5156, 0.0132, 0.4054], ["Ge", 0.7225, 0.2362, 0.4021], ["Ge", 0.4858, 0.4959, 0.3971], ["Ge", 0.7703, 0.782, 0.407], ["Ge", 0.1268, 0.3707, 0.3663], ["Ge", 0.3764, 0.1212, 0.3637], ["Ge", 0.1208, 0.8754, 0.3659], ["Ge", 0.3677, 0.6313, 0.3609], ["Ge", 0.6216, 0.3755, 0.3601], ["Ge", 0.8681, 0.1255, 0.3635], ["Ge", 0.6287, 0.8803, 0.3645], ["Ge", 0.8735, 0.6316, 0.3656], ["Ge", 0.9996, 0.2499, 0.3242], ["Ge", 0.2478, 0.9974, 0.324], ["Ge", 0.9997, 0.7513, 0.3235], ["Ge", 0.248, 0.496, 0.3229], ["Ge", 0.4978, 0.2468, 0.3217], ["Ge", 0.749, 0.0006, 0.322], ["Ge", 0.5022, 0.7537, 0.3234], ["Ge", 0.7527, 0.503, 0.3233], ["Ge", 0.125, 0.125, 0.2825], ["Ge", 0.375, 0.375, 0.2825], ["Ge", 0.125, 0.625, 0.2825], ["Ge", 0.375, 0.875, 0.2825], ["Ge", 0.625, 0.125, 0.2825], ["Ge", 0.875, 0.375, 0.2825], ["Ge", 0.625, 0.625, 0.2825], ["Ge", 0.875, 0.875, 0.2825], ["Ge", 0.0, 0.0, 0.2422], ["Ge", 0.25, 0.25, 0.2422], ["Ge", 0.0, 0.5, 0.2422], ["Ge", 0.25, 0.75, 0.2422], ["Ge", 0.5, 0.0, 0.2422], ["Ge", 0.75, 0.25, 0.2422], ["Ge", 0.5, 0.5, 0.2422], ["Ge", 0.75, 0.75, 0.2422], ["Ge", 0.125, 0.375, 0.2018], ["Ge", 0.375, 0.125, 0.2018], ["Ge", 0.125, 0.875, 0.2018], ["Ge", 0.375, 0.625, 0.2018], ["Ge", 0.625, 0.375, 0.2018], ["Ge", 0.875, 0.125, 0.2018], ["Ge", 0.625, 0.875, 0.2018], ["Ge", 0.875, 0.625, 0.2018], ["Ge", 0.0, 0.25, 0.1615], ["Ge", 0.25, 0.0, 0.1615], ["Ge", 0.0, 0.75, 0.1615], ["Ge", 0.25, 0.5, 0.1615], ["Ge", 0.5, 0.25, 0.1615], ["Ge", 0.75, 0.0, 0.1615], ["Ge", 0.5, 0.75, 0.1615], ["Ge", 0.75, 0.5, 0.1615], ["Ge", 0.125, 0.125, 0.1211], ["Ge", 0.375, 0.375, 0.1211], ["Ge", 0.125, 0.625, 0.1211], ["Ge", 0.375, 0.875, 0.1211], ["Ge", 0.625, 0.125, 0.1211], ["Ge", 0.875, 0.375, 0.1211], ["Ge", 0.625, 0.625, 0.1211], ["Ge", 0.875, 0.875, 0.1211], ["Ge", 0.9984, 0.0021, 0.0807], ["Ge", 0.251, 0.2494, 0.0819], ["Ge", 0.0024, 0.4981, 0.0793], ["Ge", 0.2518, 0.7482, 0.0801], ["Ge", 0.5005, 0.9997, 0.0799], ["Ge", 0.751, 0.2493, 0.0796], ["Ge", 0.4991, 0.5004, 0.0814], ["Ge", 0.7516, 0.7491, 0.08], ["Ge", 0.1334, 0.3725, 0.0398], ["Ge", 0.3742, 0.1282, 0.0408], ["Ge", 0.1266, 0.8776, 0.0417], ["Ge", 0.375, 0.6203, 0.0394], ["Ge", 0.6213, 0.375, 0.0411], ["Ge", 0.8788, 0.1279, 0.0379], ["Ge", 0.6249, 0.8738, 0.0392], ["Ge", 0.8772, 0.6237, 0.0387], ["Ge", 0.0291, 0.2329, 0.9984], ["Ge", 0.2345, 0.0166, 0.0015], ["Ge", 0.9898, 0.772, 0.0009], ["Ge", 0.2726, 0.4787, 0.9975], ["Ge", 0.481, 0.2688, 0.0002], ["Ge", 0.7687, 0.9825, 0.9996], ["Ge", 0.5165, 0.728, 0.9998], ["Ge", 0.7297, 0.5122, 0.0011], ["O", 0.8905, 0.6143, 0.8165], ["O", 0.5276, 0.1719, 0.7331], ["O", 0.2075, 0.5303, 0.6368], ["O", 0.2794, 0.9152, 0.692], ["O", 0.6537, 0.477, 0.5262], ["Sr", 0.2427, 0.7333, 0.9233], ["Sr", 0.5931, 0.0099, 0.7739], ["O", 0.6266, 0.6228, 0.9846], ["O", 0.9855, 0.2986, 0.9566], ["O", 0.7547, 0.3037, 0.4455], ["O", 0.7754, 0.4563, 0.9581], ["Sr", 0.9552, 0.256, 0.4738], ["Sr", 0.1417, 0.2085, 0.6499], ["O", 0.7263, 0.1614, 0.6172], ["O", 0.8809, 0.4605, 0.7539], ["Sr", 0.0088, 0.6292, 0.6025], ["O", 0.7256, 0.6696, 0.7008], ["Sr", 0.2494, 0.4943, 0.7444], ["Sr", 0.1185, 0.7857, 0.8214], ["Sr", 0.7573, 0.5238, 0.4653], ["O", 0.72, 0.0276, 0.8394], ["O", 0.9472, 0.1589, 0.8122], ["O", 0.9605, 0.4636, 0.4458], ["O", 0.5275, 0.1897, 0.8121], ["O", 0.7956, 0.5467, 0.5991], ["Sr", 0.7821, 0.2415, 0.9312], ["Sr", 0.0247, 0.2907, 0.8596], ["Ga", 0.4723, 0.6421, 0.8374], ["Sr", 0.0284, 0.0625, 0.5496], ["Sr", 0.3149, 0.1495, 0.8169], ["O", 0.9799, 0.3576, 0.6416], ["O", 0.5453, 0.5309, 0.4416], ["Sr", 0.1752, 0.0758, 0.9087], ["Ga", 0.2733, 0.2491, 0.5032], ["O", 0.8108, 0.6998, 0.8898], ["O", 0.4752, 0.0494, 0.8777], ["Sr", 0.7382, 0.4407, 0.8114], ["O", 0.0865, 0.636, 0.877], ["O", 0.6544, 0.3292, 0.6725], ["Sr", 0.5561, 0.6037, 0.7407], ["Sr", 0.4823, 0.9643, 0.6711], ["Ga", 0.4938, 0.2879, 0.7708], ["O", 0.3813, 0.376, 0.979], ["O", 0.3524, 0.3448, 0.7851], ["O", 0.2443, 0.2515, 0.8739], ["O", 0.8765, 0.8737, 0.9867], ["O", 0.1467, 0.8051, 0.6096], ["O", 0.0983, 0.8705, 0.5109], ["Sr", 0.9579, 0.7252, 0.7234], ["O", 0.8291, 0.0057, 0.5251], ["Sr", 0.8325, 0.3318, 0.594], ["O", 0.12, 0.5069, 0.5571], ["Sr", 0.7351, 0.9724, 0.5853], ["Ga", 0.5162, 0.794, 0.5677], ["Sr", 0.0848, 0.568, 0.4951], ["O", 0.063, 0.105, 0.7104], ["O", 0.9426, 0.0982, 0.8943], ["Ga", 0.4088, 0.9088, 0.8538], ["O", 0.2121, 0.2734, 0.5822], ["O", 0.4804, 0.9512, 0.4491], ["Ga", 0.6934, 0.8272, 0.7143], ["O", 0.7028, 0.9184, 0.6708], ["Sr", 0.8939, 0.8264, 0.5], ["Sr", 0.2518, 0.8531, 0.5548], ["Sr", 0.992, 0.512, 0.9423], ["O", 0.1215, 0.6212, 0.4217], ["O", 0.4498, 0.5297, 0.877], ["Sr", 0.32, 0.4616, 0.5852], ["Sr", 0.5081, 0.99, 0.9421], ["Ga", 0.6625, 0.2565, 0.7194], ["O", 0.6189, 0.3821, 0.7549], ["Sr", 0.6387, 0.0327, 0.4968], ["O", 0.5307, 0.346, 0.5946], ["O", 0.1277, 0.1186, 0.9814], ["O", 0.4056, 0.7202, 0.5374], ["Ga", 0.8854, 0.0537, 0.8469], ["Sr", 0.2273, 0.977, 0.4654], ["Sr", 0.2528, 0.4793, 0.8406], ["Sr", 0.7096, 0.7237, 0.6325], ["O", 0.5106, 0.7834, 0.8647], ["O", 0.3356, 0.6539, 0.8101], ["Ga", 0.1003, 0.347, 0.5527], ["Sr", 0.8185, 0.4734, 0.6868], ["O", 0.8006, 0.1791, 0.728], ["Sr", 0.4446, 0.3236, 0.9027], ["Ga", 0.5904, 0.2393, 0.6332], ["Sr", 0.0003, 0.2786, 0.7482], ["Ga", 0.0871, 0.4655, 0.6648], ["O", 0.3806, 0.3868, 0.4132], ["O", 0.595, 0.215, 0.5218], ["O", 0.304, 0.2019, 0.4506], ["O", 0.7261, 0.0186, 0.9533], ["Sr", 0.9336, 0.0082, 0.764], ["Sr", 0.4884, 0.7275, 0.474], ["Ga", 0.7481, 0.5949, 0.5519], ["Sr", 0.2975, 0.717, 0.6561], ["O", 0.6102, 0.6117, 0.8111], ["Sr", 0.3323, 0.8103, 0.754], ["O", 0.9874, 0.5924, 0.6725], ["Sr", 0.8966, 0.8775, 0.9141], ["O", 0.3685, 0.6358, 0.7153], ["O", 0.67, 0.739, 0.5574], ["Ga", 0.5618, 0.3557, 0.5443], ["O", 0.1433, 0.3411, 0.4983], ["O", 0.5413, 0.8431, 0.7327], ["O", 0.8727, 0.6138, 0.5174], ["O", 0.0833, 0.4049, 0.8043], ["O", 0.7149, 0.7385, 0.4511], ["O", 0.6436, 0.2634, 0.8812], ["O", 0.4883, 0.7893, 0.6197], ["O", 0.3983, 0.3458, 0.5213], ["Sr", 0.419, 0.142, 0.5693], ["Ga", 0.1332, 0.9576, 0.7087], ["Sr", 0.521, 0.3097, 0.4635], ["O", 0.2092, 0.5388, 0.9575], ["O", 0.2564, 0.8982, 0.8739], ["O", 0.8813, 0.885, 0.4247], ["O", 0.0975, 0.6353, 0.7676], ["O", 0.9036, 0.4477, 0.8814], ["O", 0.0402, 0.0733, 0.4419], ["O", 0.4021, 0.9529, 0.8039], ["O", 0.2943, 0.7704, 0.4464], ["O", 0.2575, 0.0971, 0.5217], ["Ga", 0.0205, 0.8902, 0.6282], ["O", 0.6121, 0.1337, 0.4219], ["Ga", 0.6033, 0.1325, 0.855], ["O", 0.7848, 0.8631, 0.7564], ["Sr", 0.8581, 0.0736, 0.6694], ["O", 0.9369, 0.9007, 0.8393], ["Ga", 0.9271, 0.6028, 0.8675], ["O", 0.5348, 0.2059, 0.9588], ["O", 0.4738, 0.7714, 0.9543], ["Sr", 0.7502, 0.7834, 0.8233], ["O", 0.291, 0.9647, 0.9587], ["O", 0.8864, 0.8253, 0.6067], ["O", 0.0395, 0.7419, 0.955], ["O", 0.0081, 0.885, 0.6813], ["Ga", 0.9934, 0.5273, 0.7852], ["O", 0.1139, 0.8939, 0.7579], ["O", 0.9613, 0.2695, 0.5437], ["O", 0.4658, 0.1394, 0.6354], ["O", 0.5289, 0.952, 0.5519], ["O", 0.0193, 0.0513, 0.6175], ["Sr", 0.6132, 0.6389, 0.9119], ["O", 0.1376, 0.3707, 0.7035]]}, "definitions": "The barrier for holes is the channel's valence edge less the insulator's, and that for electrons is the insulator's conduction edge less the channel's. By our own rule, the glass's valence edge passes over one filled level for every 20 anions, which in oxides usually puts it 0.2 to 0.7 eV under the highest, and with nitrogen can put it further. Its conduction edge passes over up to as many empty levels that are spread over fewer than ten atoms.", "run_times": ["r²SCAN and HSE06 on the channel's crystal in our DFT code (8 atoms): 44 s on 16 vCPUs (Intel Xeon).", "melt, quench and vibrations of the glass with PET-MAD, 6 runs (101 atoms): 929 to 975 s each on 4 vCPUs (Intel Xeon).", "r²SCAN relaxation of the glass in our DFT code, 6 runs (101 atoms): 271 to 948 s each on 16 vCPUs (Intel Xeon).", "levels of the glass in our DFT code, once with HSE06 and twice with dielectric-dependent PBE0, 6 runs (101 atoms): 390 to 1,043 s each on 16 vCPUs (Intel Xeon).", "melt and quench of the insulator on the channel with PET-MAD, 10 runs (233 atoms): 810 to 2,174 s each on 16 vCPUs (AMD EPYC).", "r²SCAN relaxation of the stack in our DFT code, 10 runs (233 atoms): 256 to 824 s each on 16 vCPUs (AMD EPYC, Intel Xeon)."]}